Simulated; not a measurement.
{"material": "amorphous Al₀.₇Sc₀.₃O₁.₅ on GaN", "family": "amorphous insulators on GaN and silicon carbide", "design": {"channel": "GaN", "host": "Al", "guest": "Sc", "share": 0.3, "nitrogen": 0}, "what": "one cell of amorphous Al₀.₇Sc₀.₃O₁.₅", "formula": "Al32Sc14O69", "method": "Quenched from the melt with the learned potential PET-MAD, which also gave the vibrations, and relaxed with its cell in r²SCAN (our DFT code). The gap with vibrations is from one snapshot, so its difference from the gap at rest is noisy. A gap is at Γ. It passes over one filled level for every 20 anions, and up to as many empty ones that are spread over fewer than ten atoms. Our DFT code is version 0.2.0, and VASP is version 6.6.1, in our patched build r10. PET-MAD gives forces in two ways, as the gradient of its energy and by a quicker direct prediction, which needn't agree with it. This cell was quenched with the gradient, and the glasses in the method's own check against measurements with the direct forces. The optical permittivity is from r²SCAN in VASP.", "check_against_measurements": {"summary": "Barriers for holes were compared with 18 photoemission values from three groups, mostly of simple oxides on GaN. A change of insulator within one group's values was 0.63 eV off, against 1.03 eV for predicting no change, but among the metal oxides alone it was hardly better than predicting no change. Barriers for electrons failed the same check (1.6 eV off, no better than no change), and oxynitrides, the interface's own dipole and the other properties are unchecked.", "properties": {"barrier for holes": {"bar": "missed, with an error in a change of 0.63 eV, where 0.5 was allowed and predicting no change gives 1.03", "least_change_taken_as_resolved": "0.65 eV"}}, "failed": {"barrier for electrons": "an error in a change of 1.63 eV, against a bar of 0.50 and 1.60 for predicting no change"}}, "known_limit": "Against 12 measured cases on GaN and SiC, ten of this method's conduction edges were within about 0.8 eV, as often high as low. MgO's was about 3 eV too low, and that of an oxide of Al and Ti 1.5 eV too high. So a change in the barrier for electrons between insulators was no better than predicting none.", "caveats": ["By our own rule, a cell is partly crystallised if its cations' strongest Bragg peak is over half a perfect crystal's. Glassy ones have 0.15 to 0.4 of it, and some lie between.", "The hybrid's gaps of these glasses can miss those of real films by about 2 eV either way. Silica's is 9.9 eV against a measured 8.9 (Afanas'ev and Stesmans, 2000), and MgO's barriers on GaN are 2.3 eV for holes and 0.1 for electrons, against a measured 1.2 and 2.8 (Supardan and colleagues, 2019)."], "quench_ps": 13.8, "partly_crystallised": false, "density_g_cm3": 3.232, "optical_permittivity_zz": 3.19, "gap_ev": {"r2scan": 4.555, "hse06": 5.703, "dielectric_dependent_pbe0": 7.085, "dielectric_dependent_pbe0_with_vibrations": 6.92}, "cations": {"Al": {"anions_around": 4.438, "median_bond_angstrom": 1.796}, "Sc": {"anions_around": 6.071, "median_bond_angstrom": 2.115}}, "largest_force_left_ev_angstrom": 0.025, "structure_from_learned_potential": {"lattice_angstrom": [[11.038, 0.0, 0.0], [0.0, 11.038, 0.0], [0.0, 0.0, 11.038]], "sites_fractional": [["O", 0.2451, 0.2427, 0.4766], ["O", 0.8028, 0.9219, 0.9387], ["O", 0.7234, 0.6035, 0.6635], ["O", 0.6131, 0.3259, 0.0879], ["Al", 0.0348, 0.9791, 0.7148], ["Al", 0.8699, 0.4244, 0.8788], ["Al", 0.5844, 0.414, 0.9474], ["Al", 0.1891, 0.8864, 0.9353], ["O", 0.8793, 0.0315, 0.2362], ["Sc", 0.7403, 0.5977, 0.4557], ["O", 0.8593, 0.7825, 0.2907], ["Al", 0.5412, 0.2493, 0.7101], ["Sc", 0.1439, 0.814, 0.5558], ["O", 0.6058, 0.7759, 0.928], ["Al", 0.4975, 0.2927, 0.2001], ["Sc", 0.5909, 0.1363, 0.9932], ["Al", 0.4726, 0.8551, 0.9807], ["O", 0.8245, 0.7458, 0.53], ["O", 0.9194, 0.5467, 0.4031], ["Al", 0.5009, 0.676, 0.369], ["O", 0.7201, 0.4164, 0.5103], ["Al", 0.8763, 0.8528, 0.4322], ["O", 0.0234, 0.9163, 0.4362], ["Al", 0.3187, 0.4126, 0.0224], ["O", 0.1812, 0.7157, 0.2535], ["O", 0.0545, 0.389, 0.5374], ["Al", 0.7675, 0.2896, 0.1341], ["Sc", 0.0364, 0.0297, 0.1191], ["O", 0.4263, 0.4371, 0.9018], ["O", 0.7732, 0.4372, 0.2212], ["O", 0.2448, 0.0375, 0.872], ["O", 0.7788, 0.6778, 0.0878], ["O", 0.9674, 0.5845, 0.6667], ["Al", 0.7147, 0.4435, 0.6775], ["O", 0.721, 0.4915, 0.8696], ["O", 0.4689, 0.6452, 0.7344], ["O", 0.1943, 0.4402, 0.3519], ["O", 0.4702, 0.9697, 0.5915], ["O", 0.0134, 0.1771, 0.4681], ["Al", 0.9477, 0.8137, 0.9199], ["Al", 0.7236, 0.0523, 0.3085], ["Al", 0.0227, 0.5429, 0.53], ["O", 0.9967, 0.5412, 0.1606], ["Sc", 0.7871, 0.8604, 0.1334], ["O", 0.2591, 0.5742, 0.791], ["O", 0.3371, 0.8042, 0.9136], ["O", 0.3763, 0.58, 0.3807], ["O", 0.9638, 0.8468, 0.0818], ["Al", 0.3317, 0.7141, 0.7817], ["O", 0.4911, 0.143, 0.1481], ["Al", 0.6661, 0.9129, 0.8416], ["Al", 0.9225, 0.4577, 0.2726], ["Sc", 0.3589, 0.4004, 0.4235], ["O", 0.1661, 0.0185, 0.6248], ["O", 0.655, 0.9706, 0.1821], ["O", 0.7258, 0.2161, 0.3035], ["O", 0.8035, 0.0001, 0.4488], ["O", 0.5859, 0.2629, 0.8652], ["Al", 0.4084, 0.4892, 0.7442], ["Al", 0.2197, 0.5991, 0.3544], ["O", 0.2692, 0.8226, 0.6909], ["Sc", 0.0604, 0.3886, 0.0627], ["O", 0.8731, 0.3547, 0.0233], ["Al", 0.4999, 0.0034, 0.2275], ["O", 0.7058, 0.0577, 0.7696], ["O", 0.099, 0.7354, 0.9181], ["O", 0.5781, 0.0206, 0.386], ["O", 0.4541, 0.8191, 0.3326], ["Sc", 0.9825, 0.2605, 0.6457], ["O", 0.1395, 0.6442, 0.4864], ["O", 0.8425, 0.3505, 0.7355], ["O", 0.0269, 0.154, 0.9806], ["Al", 0.7079, 0.6488, 0.9415], ["Al", 0.6899, 0.5641, 0.164], ["O", 0.6244, 0.2006, 0.5755], ["O", 0.184, 0.9269, 0.0905], ["Al", 0.5966, 0.7039, 0.6573], ["O", 0.5972, 0.5543, 0.0361], ["O", 0.555, 0.4117, 0.6956], ["O", 0.5745, 0.6857, 0.5058], ["O", 0.3907, 0.1884, 0.6981], ["Al", 0.2675, 0.2751, 0.6395], ["Al", 0.138, 0.5807, 0.8978], ["Sc", 0.2832, 0.873, 0.237], ["Al", 0.1645, 0.1785, 0.894], ["Al", 0.6529, 0.2879, 0.4373], ["Al", 0.9656, 0.0587, 0.3719], ["O", 0.3816, 0.3877, 0.1637], ["O", 0.2023, 0.5193, 0.0311], ["O", 0.6572, 0.8445, 0.6958], ["Sc", 0.8575, 0.0936, 0.8875], ["Al", 0.0973, 0.3118, 0.4012], ["O", 0.3597, 0.0333, 0.3199], ["O", 0.4298, 0.8954, 0.1248], ["Al", 0.435, 0.9389, 0.4386], ["O", 0.0178, 0.476, 0.8951], ["O", 0.5275, 0.985, 0.9043], ["O", 0.2693, 0.8877, 0.448], ["O", 0.1464, 0.2502, 0.7432], ["O", 0.1077, 0.0729, 0.2811], ["Al", 0.8719, 0.7068, 0.6839], ["Sc", 0.6548, 0.0143, 0.5916], ["O", 0.7644, 0.1524, 0.0376], ["O", 0.6295, 0.6151, 0.2988], ["O", 0.0057, 0.323, 0.263], ["Sc", 0.2033, 0.0615, 0.4337], ["O", 0.842, 0.7104, 0.8488], ["O", 0.2179, 0.2916, 0.9902], ["Sc", 0.3322, 0.0015, 0.7133], ["Sc", 0.0062, 0.7115, 0.1978], ["O", 0.036, 0.9433, 0.8733], ["O", 0.9865, 0.8348, 0.6705], ["O", 0.9393, 0.1031, 0.7196], ["O", 0.336, 0.4172, 0.6142], ["O", 0.5144, 0.3223, 0.3602]]}, "structure_after_r2scan": {"lattice_angstrom": [[11.156, -0.198, -0.025], [-0.198, 11.238, -0.1], [-0.025, -0.1, 10.645]], "sites_fractional": [["O", 0.2372, 0.2469, 0.4656], ["O", 0.8143, 0.9375, 0.938], ["O", 0.7185, 0.6108, 0.6721], ["O", 0.6112, 0.3346, 0.0858], ["Al", 0.0376, 0.9792, 0.7197], ["Al", 0.8774, 0.4219, 0.8791], ["Al", 0.5824, 0.414, 0.9368], ["Al", 0.2042, 0.8856, 0.9377], ["O", 0.8785, 0.0293, 0.2306], ["Sc", 0.7369, 0.6012, 0.4525], ["O", 0.8437, 0.7853, 0.2909], ["Al", 0.5342, 0.261, 0.6991], ["Sc", 0.1394, 0.8159, 0.5535], ["O", 0.6244, 0.7824, 0.9435], ["Al", 0.5012, 0.2902, 0.199], ["Sc", 0.5853, 0.1359, 0.9794], ["Al", 0.483, 0.85, 0.9828], ["O", 0.8221, 0.7483, 0.5321], ["O", 0.9212, 0.5564, 0.3997], ["Al", 0.4961, 0.6712, 0.3676], ["O", 0.7228, 0.4238, 0.5109], ["Al", 0.8677, 0.8586, 0.4346], ["O", 0.0163, 0.9192, 0.4358], ["Al", 0.3194, 0.41, 0.031], ["O", 0.167, 0.7131, 0.2579], ["O", 0.0503, 0.3914, 0.5399], ["Al", 0.7633, 0.2908, 0.1355], ["Sc", 0.0384, 0.0183, 0.1114], ["O", 0.422, 0.4325, 0.9032], ["O", 0.7708, 0.4385, 0.2222], ["O", 0.2575, 0.0435, 0.8798], ["O", 0.7857, 0.6668, 0.0925], ["O", 0.9506, 0.5805, 0.6703], ["Al", 0.7205, 0.451, 0.6836], ["O", 0.7339, 0.4892, 0.8689], ["O", 0.4673, 0.6505, 0.7364], ["O", 0.184, 0.4407, 0.3433], ["O", 0.4706, 0.9699, 0.5961], ["O", 0.004, 0.1813, 0.4702], ["Al", 0.9683, 0.8078, 0.9155], ["Al", 0.7259, 0.0531, 0.3033], ["Al", 0.0185, 0.5416, 0.5353], ["O", 0.9963, 0.5372, 0.1558], ["Sc", 0.782, 0.8574, 0.1228], ["O", 0.2612, 0.5735, 0.7909], ["O", 0.3442, 0.8019, 0.9163], ["O", 0.3671, 0.5792, 0.373], ["O", 0.9629, 0.8388, 0.0828], ["Al", 0.3292, 0.7148, 0.7773], ["O", 0.493, 0.1432, 0.1436], ["Al", 0.676, 0.9185, 0.8448], ["Al", 0.9202, 0.4581, 0.2715], ["Sc", 0.3537, 0.3998, 0.3951], ["O", 0.1661, 0.017, 0.6242], ["O", 0.6544, 0.9682, 0.1757], ["O", 0.7259, 0.2162, 0.3018], ["O", 0.8007, 0.0032, 0.451], ["O", 0.5802, 0.2651, 0.8579], ["Al", 0.4071, 0.4939, 0.7435], ["Al", 0.2107, 0.5972, 0.355], ["O", 0.2652, 0.8253, 0.6934], ["Sc", 0.0623, 0.3831, 0.0688], ["O", 0.8764, 0.3445, 0.0215], ["Al", 0.5017, 0.007, 0.2236], ["O", 0.7049, 0.0656, 0.7749], ["O", 0.109, 0.7287, 0.9205], ["O", 0.5786, 0.0188, 0.3852], ["O", 0.448, 0.8108, 0.3412], ["Sc", 0.9835, 0.2577, 0.6487], ["O", 0.1395, 0.6411, 0.4974], ["O", 0.8428, 0.3454, 0.7333], ["O", 0.0292, 0.1492, 0.9803], ["Al", 0.7163, 0.6478, 0.9396], ["Al", 0.6859, 0.5568, 0.1597], ["O", 0.6251, 0.2059, 0.5741], ["O", 0.1886, 0.9238, 0.0977], ["Al", 0.5973, 0.708, 0.6606], ["O", 0.5968, 0.5563, 0.0231], ["O", 0.5578, 0.4214, 0.7015], ["O", 0.5753, 0.681, 0.5051], ["O", 0.3882, 0.1908, 0.6844], ["Al", 0.2683, 0.2788, 0.633], ["Al", 0.1454, 0.5767, 0.9058], ["Sc", 0.2847, 0.8588, 0.2392], ["Al", 0.1693, 0.1764, 0.897], ["Al", 0.6561, 0.2932, 0.4366], ["Al", 0.9647, 0.0595, 0.3714], ["O", 0.3799, 0.3792, 0.1797], ["O", 0.2096, 0.5154, 0.0409], ["O", 0.6581, 0.85, 0.6952], ["Sc", 0.8527, 0.1103, 0.8919], ["Al", 0.0904, 0.3118, 0.3998], ["O", 0.3634, 0.0301, 0.3191], ["O", 0.4319, 0.892, 0.1272], ["Al", 0.4343, 0.9372, 0.4391], ["O", 0.0265, 0.4691, 0.8955], ["O", 0.5317, 0.9766, 0.9008], ["O", 0.2637, 0.8895, 0.4436], ["O", 0.1522, 0.2476, 0.743], ["O", 0.104, 0.0801, 0.2794], ["Al", 0.8695, 0.7075, 0.6859], ["Sc", 0.6517, 0.0214, 0.592], ["O", 0.7504, 0.1565, 0.0405], ["O", 0.6189, 0.6069, 0.2939], ["O", 0.9946, 0.3239, 0.2617], ["Sc", 0.2083, 0.0628, 0.4254], ["O", 0.8462, 0.7172, 0.8546], ["O", 0.2178, 0.2896, 0.0004], ["Sc", 0.3316, 0.0059, 0.7126], ["Sc", 0.9876, 0.7047, 0.2035], ["O", 0.0585, 0.9378, 0.8801], ["O", 0.9879, 0.8323, 0.6797], ["O", 0.9453, 0.099, 0.725], ["O", 0.3408, 0.4173, 0.6079], ["O", 0.5183, 0.3225, 0.3624]]}, "run_times": ["r²SCAN and HSE06 on the channel's crystal in our DFT code (4 atoms): 11 s on 16 vCPUs (Intel Xeon).", "melt and quench of the insulator on the channel with PET-MAD, 10 runs (302 atoms): 669 to 1,725 s each on 16 vCPUs (AMD EPYC, Intel Xeon).", "r²SCAN relaxation of the stack in our DFT code, 10 runs (392 atoms): 335 to 822 s each on 16 vCPUs (AMD EPYC, Intel Xeon).", "melt, quench and vibrations of the glass with PET-MAD, on its energy's gradient, 6 runs (115 atoms): 3,943 to 4,009 s each on 4 vCPUs (AMD EPYC).", "r²SCAN relaxation of the glass in our DFT code, 6 runs (115 atoms): 74 to 357 s each on 16 vCPUs (AMD EPYC, Intel Xeon).", "levels of the glass in our DFT code, once with HSE06 and twice with dielectric-dependent PBE0, 6 runs (115 atoms): 177 to 557 s each on 16 vCPUs (AMD EPYC, Intel Xeon)."]}